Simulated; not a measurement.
{"fragment": "Co(CH3CH(CH2)CH3)(tmeda)Cl", "formula": "CoC10H25N2Cl", "abbreviations": {"CH3CH(CH2)CH3": "isobutyl, C4H9", "tmeda": "tetramethylethylenediamine, C6H16N2"}, "face": "CoAl(110)", "about": "Part of a network of reactions for the thermal atomic layer deposition of CoAl on itself. The slab was cut from the crystal at rev-vdW-DF2's lattice (a = 2.839 Å), and is 6.2 Å thick, with its lowest 50% of atoms held and Al and Co outermost. It's the face that NiAl and RhAl have lowest in rev-vdW-DF2, and its surface energy is 5% above that of CoAl's own lowest, (210), at the middle of the film's range of chemical potentials. In rev-vdW-DF2's tests of this slab with Cl, CO and an adatom, a finer k-mesh than the energies' moved an energy of adsorption by up to 0.02 eV (0.8%), a wider cell (where the site was the same) by 0.006 eV (0.3%), and more held layers by 0.04 eV (1.9%), where the percentages are of those energies' mean size. The clean slab has no moment in rev-vdW-DF2, but r²SCAN+rVV10 has a magnetic state that is 41 meV an atom lower, which isn't used.", "method": "Plane-wave PAW DFT. rev-vdW-DF2 made the structures and vibrations, from starts that learned potentials proposed, and r²SCAN+rVV10, optB88-vdW and RPBE are single points on those structures. optB88-vdW is close kin to rev-vdW-DF2, so their agreement shows little, and RPBE has no dispersion, so it binds large fragments too weakly. A star marks what is adsorbed. Each fragment is alone in its cell on a clean face, where a film that grows is crowded and rough. Energies are electronic, with no zero-point energy unless they say so. The slab is Al56Co56, with its lowest 56 atoms held, in a cell of 1.60 nm² by 27.5 Å, with a dipole correction. Its k-mesh is 2×2 shifted for structures and 2×2 shifted for energies, which are extrapolated from a Gaussian smearing of 0.2 eV. Each energy had a search for lower electronic states. rev-vdW-DF2's also tested for a magnet, and the other methods have spin only where it found one. Free molecules and solids were relaxed in rev-vdW-DF2 too, in cells and meshes of their own, and each method has one cutoff for them and the slab. Atoms count as bonded within 1.22 times the sum of their covalent radii plus 0.1 Å, and hollows of different stacking aren't told apart. Wavenumbers are with the slab held still, so by the reduced mass the stretch of a bond to one of its atoms is too low, by up to about half where that atom is much the lighter.", "search": "The learned potential PET-MAD relaxed 112 starts, which were made by docking it at random sites. It then tried 96 changes to the lowest. Another learned potential relaxed 144 more starts. DFT relaxed 5 of the proposed structures.", "known_errors": ["Against 9 binding energies of H, O and small molecules on Ru, Rh and Ir, derived from measurements, the mean absolute error was 0.33 eV (29% of the mean size) in rev-vdW-DF2, 0.49 (43%) in r²SCAN+rVV10, 0.33 (29%) in optB88-vdW and 0.29 (25%) in RPBE. In rev-vdW-DF2, all of them were too strong. RPBE's error is mostly that of NH₃ and two alkanes, which it binds too weakly or not at all. In rev-vdW-DF2, 7 differences between them of over 0.2 eV (0.61 on average) were 25% off, and 100% had the right sign. So rev-vdW-DF2 missed our pass mark (0.2 eV and 25%, with differences under 50% off and 85% right in sign). Trends between faces are barely tested. No measured case had a halogen, a precursor or a large ligand, or was on Mo or a compound.", "In all 26 whole reactions that were checked against tabulated enthalpies (of metal halides, carbonyls and RuO₄), all four methods put the way from the gaseous precursor to the film too far uphill, by a mean 1.6 to 1.9 eV a molecule (47% to 57% of the mean size). Their spread doesn't show this error, and how it's shared among the steps is unknown.", "A random 75 early fragments were searched again, about three times as hard and from another seed. In rev-vdW-DF2 that found a state over 0.1 eV lower (3% of a mean formation energy) in 6 of them, by at most 0.8 eV. The larger ones among them had had about 50 to 65 starts on PET-MAD, where later ones have 112."], "first_starts_that_became_something_else_on_PET-MAD": {"Co(CH3CH(CH2)CH3)(tmeda)* + Cl*": 9, "Co(CH3CH(CH)CH3)(tmeda)* + Cl* + H*": 5, "Co(CH3CH(CH2)CH3)Cl* + tmeda*": 1}, "formation_energy_eV": {"reaction": "Co(solid) + 10 CH4(g) + 2 NH3(g) + HCl(g) → Co(CH3CH(CH2)CH3)(tmeda)Cl* + 11 H2(g)", "rev-vdW-DF2": 6.32, "optB88-vdW": 6.05, "RPBE": 10.7, "range": "4.65 eV, 60% of their mean size (0.27 eV without RPBE)", "signs": "agree"}, "in_rev-vdW-DF2": {"bonded": "Co to 2 Al and 2 Co; C to 1 Co; H to 1 Co; Cl to 1 Al", "bonds_to_the_slab_Å": {"Co1–Co(s)": [2.23, 2.38], "Co1–Al(s)": [2.59, 2.66], "C2–Co(s)": [2.08], "H6–Co(s)": [1.8], "Cl39–Al(s)": [2.43]}, "own_bonds_Å": {"C2–C5": 1.54, "C5–H6": 1.15, "C5–C7": 1.53, "C5–C11": 1.52, "Co1–N19": 2.18, "C15–N19": 1.48, "N19–C20": 1.48, "N19–C24": 1.49, "C24–C27": 1.53, "C27–H29": 1.15, "C27–N30": 1.44, "N30–C31": 1.46, "N30–C35": 1.46, "Co1–Cl39": 2.38}, "bader_charge_e": -0.8, "bader_charges_e": {"Co1": 0.2, "C2": -0.28, "C5": 0.06, "C7": 0.02, "C11": 0.02, "C15": 0.3, "N19": -0.94, "C20": 0.28, "C24": 0.29, "C27": 0.33, "N30": -0.96, "C31": 0.34, "C35": 0.33, "Cl39": -0.72}, "work_function_eV": {"clean": 5.01, "with_it": 3.88}, "d_band_centre_of_the_bonded_atoms_when_clean_eV": -0.72, "moment_of_the_cell_μB": 3.19, "largest_move_of_a_slab_atom_Å": 0.27, "wavenumbers_cm-1": "46 57 63 65 79 82 88 91 102 110 120 130 139 158 166 173 179 216 225 227 232 241 242 247 272 294 302 306 328 345 384 396 413 435 465 474 531 539 632 770 800 823 854 901 921 938 955 986 1009 1025 1030 1032 1047 1058 1073 1085 1104 1110 1134 1151 1156 1178 1207 1216 1217 1236 1262 1285 1322 1332 1346 1349 1353 1370 1371 1388 1394 1410 1411 1417 1422 1422 1425 1428 1435 1437 1438 1441 1443 1448 1451 1452 2315 2341 2610 2796 2804 2808 2884 2892 2908 2913 2918 2928 2969 2970 2974 2978 2980 2981 2993 2996 3009 3020 3022 3029 3061", "poses_and_their_eV_above_it_on_the_structures_mesh": [["Co to 2 Al and 2 Co; C to 1 Co; H to 1 Co; Cl to 1 Al", 0.0], ["Co to 2 Al and 2 Co; C to 1 Co; H to 1 Co; Cl to 1 Co", 0.43], ["Cl to 1 Co", 0.82], ["H to 1 Co; Cl to 1 Co", 1.05]], "structure_Å": "Co1 0.00 0.00 1.70; C2 2.28 0.97 1.94; H3 2.95 0.09 2.10; H4 1.47 0.79 2.70; C5 3.04 2.20 2.48; H6 3.60 2.77 1.65; C7 4.16 1.79 3.44; H8 4.87 1.09 2.95; H9 3.73 1.28 4.32; H10 4.73 2.66 3.78; C11 2.13 3.23 3.14; H12 2.67 4.15 3.38; H13 1.27 3.50 2.51; H14 1.71 2.81 4.07; C15 -0.40 -0.55 4.68; H16 0.37 0.23 4.81; H17 -0.39 -1.23 5.55; H18 -1.38 -0.05 4.62; N19 -0.13 -1.31 3.44; C20 1.16 -2.01 3.61; H21 1.39 -2.60 2.71; H22 1.12 -2.69 4.48; H23 1.96 -1.28 3.77; C24 -1.18 -2.36 3.28; H25 -1.21 -2.95 4.23; H26 -0.83 -3.05 2.49; C27 -2.59 -1.83 2.98; H28 -2.58 -0.73 2.95; H29 -2.87 -2.14 1.91; N30 -3.59 -2.27 3.91; C31 -4.82 -1.49 3.81; H32 -5.33 -1.65 2.84; H33 -4.60 -0.42 3.91; H34 -5.51 -1.80 4.61; C35 -3.86 -3.70 3.82; H36 -2.93 -4.28 3.92; H37 -4.56 -4.00 4.62; H38 -4.32 -3.95 2.84; Cl39 -1.30 1.78 2.59; Al(s) -1.02 1.83 0.18; Al(s) 1.33 -1.54 -0.01; Co(s) 1.41 1.00 0.06; Co(s) -0.99 -0.68 -0.18; Co(s) 3.63 2.60 -0.14"}, "notes_on_the_results": {"doubts": ["It has a moment, but r²SCAN+rVV10 would make the whole slab a magnet. So that method ran without spin, and its energy includes rev-vdW-DF2's change with spin, of -0.47 eV.", "It is 0.43 eV higher in rev-vdW-DF2 in the lowest pose found with no bond past the usual limit.", "The solid metal has r²SCAN+rVV10's own change with spin, which is larger than rev-vdW-DF2's. So no energy against it is given in that method where the surface takes rev-vdW-DF2's."]}, "run_times": ["a search for a fragment's poses with the learned potential PET-MAD (151 atoms): 1,270 s on 16 vCPUs (AMD EPYC).", "relaxations with a learned potential, and not DFT (151 atoms): 42 s on one shared H100.", "rev-vdW-DF2 relaxation of a slab, 6 runs (112 to 151 atoms): 90 to 2,190 s each on 16 vCPUs (AMD EPYC, Intel Xeon).", "rev-vdW-DF2 single point on a slab, with a search for lower electronic states, 4 runs (112 to 151 atoms): 52 to 2,981 s each on 16 vCPUs (AMD EPYC, Intel Xeon).", "r²SCAN+rVV10 single point on a slab, with a search for lower electronic states, 2 runs (112 to 151 atoms): 186 to 224 s each on 16 vCPUs (AMD EPYC).", "optB88-vdW single point on a slab, with a search for lower electronic states, 2 runs (112 to 151 atoms): 51 to 586 s each on 16 vCPUs (AMD EPYC).", "RPBE single point on a slab, with a search for lower electronic states, 2 runs (112 to 151 atoms): 48 to 699 s each on 16 vCPUs (AMD EPYC).", "rev-vdW-DF2 force constants of an adsorbate by finite differences in the DFT code, 7 runs (151 atoms): 1,252 to 6,223 s each on 16 vCPUs (AMD EPYC, Intel Xeon)."]}